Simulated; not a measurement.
{"material": "amorphous SiO₂/largely crystalline HfO₂ with an oxide layer of 50% Dy and 50% Ti", "family": "dipole layers between amorphous silica and largely crystalline hafnia", "design": {"dopant": "Dy", "codopant": "Ti", "share": 50}, "added_cations_1e14_per_cm2": {"Dy": 3.63, "Ti": 3.63}, "method": "Learned potentials made this structure. NEP89 quenched the two films, and PET-MAD relaxed them, and then, with every mass set to 25 u, melted the middle of the stack at 5000 K, held it at 3200 K for 4.5 ps, cooled it to 1400 K in 9 ps and then to 100 K, and relaxed it. r²SCAN in our DFT code at 500 eV (PAW, Γ point, dipole correction) then relaxed it for up to 12 steps, towards 0.12 eV/Å. Atoms tagged 0 stayed where the potentials put them, and those tagged 2 moved as one body. The undoped stacks' and crystalline oxides' values were calculated beforehand in our DFT code, with the same PAW files. A threshold shift is the vacuum step of a blank, which is the same stack with a layer of HfO₂, less this stack's. The learned potential is poor for open 4f shells, so it melted Y in place of Dy, and only the DFT relaxation tells the two apart. There Dy is trivalent, with its 4f electrons held in the core, so their levels are left out of the gap.", "check_against_measurements": "This method missed its check: for six elements, differences between mean shifts were 0.32 V off, where 0.25 was allowed and predicting no change gives 0.44. That supports a large change's direction, and not its size. The other quantities are unchecked. Measured with Dy alone, in other stacks: about −0.25 V from a 1 nm cap, of which an unknown share reached the interface (Van Elshocht et al., Journal of Vacuum Science and Technology B 27, 209, 2009). Measured with Ti alone, in other stacks: about +0.25 V for 1 nm of its oxide (Maeng et al., Applied Physics Letters 96, 082905, 2010).", "limits": "There is no silicon channel, gate metal or fixed charge, and the layer was put at the interface by hand. The potentials have no explicit long-range electrostatics. PET-MAD's energies favour large dipoles more than r²SCAN's do, so it probably exaggerates differences between layers. The slab's free faces can set its gap. The melt's height is fixed by an assumed volume for each oxide, which the added thickness mostly repeats.", "note": "This is one small glass. Its step scatters from glass to glass by 0.6 to 1.2 V, depending on the layer, so only the mean of many is a prediction. A state's shares are as our DFT code divides it among the atoms, and another division would give other shares.", "caution": "Some of these results are doubtful; see the notes after them.", "zero_of_the_shifts": "The blank only adds HfO₂ to HfO₂, which should shift nothing, yet its vacuum step lies 0.26 ± 0.05 V from that of the stack with no layer, for an unknown cause. So the zero of these shifts is unsure by about that much, and those from the blank were mostly more negative than the measured ones. This layer's mean shift is negative from the blank and positive from the stack with no layer, so the calculation doesn't show which way it moves a threshold.", "threshold_shift_of_all_cells_V": {"mean": -0.219, "standard_error": 0.068, "cells": 127, "mean_from_the_stack_with_no_layer": 0.053}, "r2SCAN": {"vacuum_step_hafnia_less_silica_eV": -0.458, "slab_gap_eV": 3.257, "highest_filled_state_shares": {"Si": 0.0, "O": 0.94, "Hf": 0.05, "Dy": 0.0, "Ti": 0.0}, "lowest_empty_state_shares": {"Si": 0.0, "O": 0.24, "Hf": 0.08, "Dy": 0.0, "Ti": 0.68}, "threshold_shift_V": 0.062, "largest_force_left_eV_per_angstrom": 0.086, "dopants": {"Dy": {"effective_coordination_number": 5.94, "oxygen_bond_angstrom": 2.282, "share_of_its_oxygens_on_Si": 0.52, "share_of_its_oxygens_on_Hf": 0.65}, "Ti": {"effective_coordination_number": 5.01, "oxygen_bond_angstrom": 1.911, "share_of_its_oxygens_on_Si": 0.21, "share_of_its_oxygens_on_Hf": 0.74}}, "Si_O_Si_bridges": 40, "oxygens_on_one_Si": 16, "O_O_bonds": 0}, "structure_from_the_learned_potentials": {"cell_angstrom": [10.5, 10.5, 30.0], "elements": "Si O O Si Si Si Si O O Si Si O Si O O O O O O Si O O Si O O O O Si O Si O Si O O O O O O Si O O O Si O Si O Si Si O Si O Si Si O O Si O O O O O O O Si O Si O O O O O O O O O O Hf O O O O O O Hf Hf O Hf Hf Hf Hf O Hf O O Hf Hf Hf O O O O O O Hf Hf O O O O O O O Hf O O Hf O O O O O Hf O Hf O O O O O O O Hf O Hf O Hf Hf O O O Hf O Hf Hf O Dy O Dy O O O O O Ti O Ti Dy O O O Dy O Ti O Ti O", "tags": "1110011111001010100011011001101010001010101110000111001010011011011101011112112112111111121112112111212211211121221112212111221212211211211122111111111111111111111111", "positions_angstrom": [[6.959, 9.119, 14.981], [4.3, 4.27, 10.748], [4.668, 0.542, 11.99], [3.596, 3.694, 6.621], [5.059, 10.08, 8.441], [6.56, 2.498, 13.808], [0.541, 9.343, 15.752], [10.143, 10.447, 14.839], [10.428, 5.81, 17.068], [1.969, 9.074, 11.946], [6.963, 6.134, 8.208], [6.933, 4.547, 8.499], [9.865, 9.216, 10.917], [4.485, 0.013, 5.231], [6.654, 6.981, 12.114], [4.47, 0.942, 7.745], [2.202, 10.443, 11.095], [0.477, 1.61, 7.888], [4.698, 9.013, 7.293], [1.615, 8.083, 7.08], [4.99, 2.68, 13.811], [10.316, 5.829, 9.364], [4.222, 6.594, 6.574], [2.116, 5.582, 10.921], [7.958, 3.823, 10.739], [10.227, 4.294, 7.23], [6.672, 10.283, 8.608], [6.138, 10.488, 12.336], [7.019, 1.259, 12.832], [5.058, 1.201, 6.228], [10.448, 4.504, 11.655], [3.952, 9.093, 5.829], [9.906, 10.254, 9.674], [4.401, 7.62, 5.293], [2.312, 8.982, 5.871], [0.42, 6.954, 7.008], [3.265, 8.221, 12.24], [8.428, 6.353, 7.506], [4.362, 3.132, 9.608], [5.656, 6.439, 7.316], [8.759, 8.013, 10.864], [4.059, 3.789, 8.169], [3.645, 0.498, 10.736], [3.387, 1.917, 10.044], [7.254, 3.266, 9.441], [4.502, 2.638, 5.777], [7.608, 0.792, 7.709], [0.862, 3.185, 7.705], [8.03, 2.126, 8.58], [7.126, 7.943, 10.888], [0.741, 8.368, 11.143], [0.799, 4.874, 10.262], [9.959, 5.845, 7.746], [2.048, 3.235, 6.605], [6.058, 9.486, 13.628], [10.395, 0.1, 8.142], [6.784, 7.159, 9.496], [1.39, 3.783, 9.132], [3.802, 5.15, 5.973], [4.279, 9.834, 9.788], [2.037, 9.882, 15.843], [8.996, 0.065, 7.28], [1.772, 7.482, 18.045], [3.21, 4.766, 11.818], [0.916, 9.347, 7.881], [0.124, 0.267, 13.274], [5.842, 2.512, 9.727], [6.658, 9.487, 11.164], [6.688, 1.162, 6.392], [0.464, 7.756, 15.414], [2.917, 7.122, 7.489], [7.336, 3.899, 13.498], [4.106, 2.492, 20.45], [1.174, 0.782, 20.519], [6.697, 8.26, 20.584], [6.734, 0.188, 24.769], [5.297, 6.49, 16.646], [5.92, 8.014, 15.531], [8.664, 5.964, 23.129], [1.686, 3.18, 20.02], [2.382, 4.792, 17.62], [9.928, 3.924, 22.388], [1.664, 4.865, 14.817], [7.054, 10.315, 19.965], [0.464, 3.75, 13.569], [5.848, 5.268, 18.13], [7.594, 3.206, 18.994], [3.025, 8.562, 19.277], [0.116, 2.343, 21.417], [5.262, 5.764, 23.639], [4.632, 7.498, 18.411], [5.579, 2.268, 21.877], [2.326, 10.399, 18.384], [3.574, 9.355, 23.597], [0.144, 0.067, 18.845], [10.306, 5.857, 21.811], [7.6, 7.542, 22.423], [4.117, 5.072, 19.998], [7.849, 0.961, 18.165], [0.371, 1.806, 13.024], [6.646, 4.765, 24.613], [3.169, 2.207, 17.941], [0.366, 7.465, 22.893], [5.494, 9.806, 23.579], [1.856, 6.274, 16.322], [3.244, 7.743, 21.065], [7.408, 2.63, 22.68], [6.088, 6.129, 21.907], [7.169, 2.376, 15.343], [3.557, 10.456, 20.603], [1.986, 2.427, 22.514], [0.041, 5.512, 19.79], [2.738, 0.499, 22.342], [6.06, 7.834, 23.749], [9.24, 7.448, 20.925], [10.259, 7.209, 18.822], [0.777, 8.749, 19.897], [6.379, 0.22, 21.962], [4.62, 4.051, 22.616], [7.177, 10.374, 15.938], [3.508, 6.495, 24.141], [2.944, 4.09, 21.442], [2.416, 3.6, 12.663], [8.988, 6.876, 15.9], [8.543, 9.221, 23.04], [9.887, 0.756, 22.484], [8.585, 7.454, 17.761], [8.899, 2.351, 24.718], [3.612, 6.939, 15.548], [1.835, 5.59, 22.107], [4.454, 1.241, 23.166], [5.841, 6.305, 19.909], [5.806, 2.634, 17.917], [8.176, 0.88, 23.6], [10.222, 9.522, 17.174], [10.199, 9.219, 21.772], [8.3, 4.007, 23.814], [9.485, 2.724, 19.794], [9.085, 10.111, 20.113], [0.348, 1.635, 17.61], [2.458, 7.623, 22.897], [1.453, 9.554, 22.645], [4.199, 3.985, 18.176], [3.519, 3.763, 14.547], [8.333, 8.348, 14.698], [8.288, 5.324, 12.152], [6.748, 1.858, 20.271], [0.366, 3.83, 18.212], [4.514, 4.571, 16.13], [5.572, 10.245, 18.594], [8.606, 3.578, 17.232], [4.017, 5.435, 13.066], [9.367, 5.324, 14.228], [2.783, 1.427, 19.569], [9.552, 10.132, 12.229], [8.221, 4.065, 15.341], [9.016, 1.288, 16.299], [2.442, 2.26, 15.287], [1.37, 9.715, 13.312], [9.769, 3.007, 15.049], [4.703, 7.455, 13.515], [4.53, 0.64, 16.198], [2.808, 0.933, 16.474], [7.315, 4.864, 20.028], [6.036, 0.862, 17.274], [7.309, 5.696, 15.836]]}, "structure_after_r2SCAN": {"cell_angstrom": [10.5, 10.5, 30.0], "elements": "Si O O Si Si Si Si O O Si Si O Si O O O O O O Si O O Si O O O O Si O Si O Si O O O O O O Si O O O Si O Si O Si Si O Si O Si Si O O Si O O O O O O O Si O Si O O O O O O O O O O Hf O O O O O O Hf Hf O Hf Hf Hf Hf O Hf O O Hf Hf Hf O O O O O O Hf Hf O O O O O O O Hf O O Hf O O O O O Hf O Hf O O O O O O O Hf O Hf O Hf Hf O O O Hf O Hf Hf O Dy O Dy O O O O O Ti O Ti Dy O O O Dy O Ti O Ti O", "tags": "1110011111001010100011011001101010001010101110000111001010011011011101011112112112111111121112112111212211211121221112212111221212211211211122111111111111111111111111", "positions_angstrom": [[7.042, 8.948, 14.934], [4.305, 4.276, 10.717], [4.702, 0.47, 12.012], [3.596, 3.694, 6.621], [5.059, 10.08, 8.441], [6.674, 2.385, 13.764], [0.625, 9.165, 15.683], [10.206, 10.285, 14.809], [10.496, 5.593, 17.033], [2.012, 8.996, 11.887], [6.963, 6.134, 8.208], [6.933, 4.547, 8.499], [9.889, 9.158, 10.88], [4.485, 0.013, 5.231], [6.693, 6.912, 12.118], [4.47, 0.942, 7.745], [2.234, 10.408, 11.106], [0.477, 1.61, 7.888], [4.698, 9.013, 7.293], [1.615, 8.083, 7.08], [5.11, 2.62, 13.724], [10.32, 5.824, 9.361], [4.222, 6.594, 6.574], [2.108, 5.566, 10.935], [7.969, 3.828, 10.728], [10.227, 4.294, 7.23], [6.672, 10.283, 8.608], [6.17, 10.39, 12.334], [7.098, 1.135, 12.799], [5.058, 1.201, 6.228], [10.46, 4.455, 11.638], [3.952, 9.093, 5.829], [9.904, 10.233, 9.667], [4.401, 7.62, 5.293], [2.312, 8.982, 5.871], [0.42, 6.954, 7.008], [3.304, 8.139, 12.188], [8.428, 6.353, 7.506], [4.373, 3.116, 9.601], [5.656, 6.439, 7.316], [8.784, 7.955, 10.838], [4.059, 3.789, 8.169], [3.675, 0.474, 10.759], [3.415, 1.9, 10.074], [7.261, 3.269, 9.437], [4.502, 2.638, 5.777], [7.608, 0.792, 7.709], [0.862, 3.185, 7.705], [8.03, 2.126, 8.58], [7.15, 7.878, 10.891], [0.78, 8.325, 11.058], [0.796, 4.863, 10.258], [9.959, 5.845, 7.746], [2.048, 3.235, 6.605], [6.112, 9.371, 13.618], [10.395, 0.1, 8.142], [6.776, 7.134, 9.496], [1.39, 3.783, 9.132], [3.802, 5.15, 5.973], [4.291, 9.822, 9.788], [2.122, 9.7, 15.769], [8.996, 0.065, 7.28], [1.831, 7.228, 18.03], [3.208, 4.724, 11.794], [0.916, 9.347, 7.881], [0.168, 0.15, 13.252], [5.855, 2.51, 9.726], [6.67, 9.413, 11.143], [6.688, 1.162, 6.392], [0.559, 7.573, 15.352], [2.917, 7.122, 7.489], [7.497, 3.759, 13.482], [4.122, 2.041, 20.553], [1.256, 0.494, 20.469], [6.784, 7.959, 20.558], [6.841, -0.127, 24.743], [5.4, 6.306, 16.614], [5.997, 7.86, 15.509], [8.771, 5.649, 23.102], [1.762, 2.9, 19.99], [2.468, 4.554, 17.553], [10.035, 3.609, 22.361], [1.743, 4.681, 14.793], [7.142, 10.008, 19.958], [0.498, 3.659, 13.546], [5.928, 5.051, 18.07], [7.693, 2.908, 19.005], [3.099, 8.297, 19.287], [0.216, 2.037, 21.392], [5.369, 5.449, 23.612], [4.695, 7.239, 18.407], [5.676, 1.975, 21.879], [2.404, 10.137, 18.321], [3.682, 9.04, 23.57], [0.192, -0.192, 18.801], [10.416, 5.544, 21.794], [7.708, 7.227, 22.396], [4.228, 4.663, 19.942], [7.955, 0.697, 18.148], [0.397, 1.698, 13.036], [6.754, 4.45, 24.586], [3.261, 1.962, 17.927], [0.474, 7.15, 22.866], [5.601, 9.492, 23.552], [1.929, 6.083, 16.308], [3.355, 7.384, 21.033], [7.515, 2.316, 22.653], [6.184, 5.822, 21.877], [7.271, 2.222, 15.298], [3.575, 10.053, 20.554], [2.093, 2.112, 22.487], [0.14, 5.217, 19.761], [2.846, 0.184, 22.315], [6.167, 7.52, 23.722], [9.344, 7.142, 20.906], [10.339, 6.934, 18.824], [0.859, 8.489, 19.867], [6.487, -0.095, 21.935], [4.727, 3.736, 22.589], [7.304, 10.189, 15.898], [3.615, 6.18, 24.114], [3.03, 3.755, 21.425], [2.442, 3.511, 12.602], [9.086, 6.713, 15.872], [8.65, 8.906, 23.014], [9.994, 0.441, 22.458], [8.695, 7.276, 17.74], [9.006, 2.036, 24.692], [3.692, 6.758, 15.546], [1.942, 5.275, 22.08], [4.562, 0.926, 23.139], [5.883, 6.006, 19.892], [5.896, 2.368, 17.897], [8.284, 0.565, 23.573], [10.303, 9.327, 17.098], [10.304, 8.917, 21.756], [8.408, 3.692, 23.787], [9.57, 2.436, 19.78], [9.167, 9.825, 20.101], [0.425, 1.403, 17.606], [2.565, 7.308, 22.87], [1.56, 9.239, 22.618], [4.297, 3.751, 18.046], [3.593, 3.611, 14.482], [8.397, 8.15, 14.626], [8.336, 5.277, 12.183], [6.808, 1.56, 20.249], [0.46, 3.586, 18.183], [4.618, 4.389, 16.051], [5.676, 9.97, 18.572], [8.684, 3.33, 17.238], [4.018, 5.362, 13.054], [9.475, 5.186, 14.219], [2.847, 1.118, 19.522], [9.583, 10.042, 12.21], [8.338, 3.885, 15.362], [9.111, 1.114, 16.28], [2.629, 2.064, 15.262], [1.402, 9.587, 13.27], [9.9, 2.892, 15.097], [4.701, 7.366, 13.526], [4.659, 0.377, 16.158], [2.946, 0.71, 16.436], [7.37, 4.573, 19.995], [6.148, 0.597, 17.272], [7.416, 5.53, 15.832]]}, "notes_on_the_results": {"known_limit": "Where our DFT code holds a lanthanide's 4f shell in the core, it uses pslibrary's PAW files with an added f projector. That projector was set by agreement with VASP, so a repeat in VASP isn't wholly independent. "}, "run_times": ["melt and quench of 2 cells with the learned potential PET-MAD, 64 runs (166 atoms): 2,446 to 5,198 s each on 4 vCPUs (AMD EPYC, Intel Xeon).", "r²SCAN relaxation in our DFT code, 127 runs (166 atoms): 114 to 1,018 s each on 16 vCPUs (AMD EPYC, Intel Xeon).", "HSE06 single point in our DFT code, 4 runs (166 atoms): 541 to 1,932 s each on 16 vCPUs (AMD EPYC, Intel Xeon)."]}